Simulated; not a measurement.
{"formula": "BiInS3", "space_group": "Pnma", "property": "point defect", "of": {"defect": "Mg on In's site"}, "method": {"name": "DD-RSH-CAM supercell at one k-point, with the atoms held where r²SCAN+rVV10 left them after a search in PBEsol, and corrected for its size", "program": "VASP 6.6.1, with our DFT code for the band gap and the permittivities, and pydefect 0.10.1 for the correction", "known_error": "Four deep acceptors' levels were 0.4 to 1.2 eV deeper than measured."}, "notes": ["Charges from +3 to −1 were calculated, in a supercell of 60 atoms whose images lie 10.1 Å apart. There, at one mean-value k-point, away from Γ, VASP relaxed twelve defect structures with PBEsol, and then, with r²SCAN+rVV10, the best at each charge that the defect held. A relaxation stops, often at its first step in the second functional, once it is predicted to gain under 4 meV more in the first or 8 meV in the second, and that gain is counted. One that runs out of steps may have up to 50 meV left. The size correction (after Kumagai and Oba) uses a static permittivity of 18 to 35 by axis.", "VASP then ran DD-RSH-CAM on four of the defect's structures and on the perfect cell, with the atoms held. Those are the states that were stable in r²SCAN or might become so, and the hybrid hasn't tested any other charge. The valence-band top is the perfect cell's highest level, moved by r²SCAN's step from its k-point to the true top, and the gap of 2.3 eV is DD-RSH-CAM's by our DFT code. These values leave out spin–orbit coupling, which narrows the ground state's gap by 0.32 eV. DD-RSH-CAM's share of exact exchange falls from 100% at short range to 11% at long range, which is the inverse of the crystal's electronic permittivity, and is half way between at 0.4 Å.", "This Mg has no valence electron left to give once the defect's charge is −1, so at +1 the further holes are on the host's atoms, some of which may have formed a new bond. Only the nearest neighbours are listed, so longer bonds may be left out.", "The remaining notes are on the crystal's structure and ground state.", "Without spin–orbit coupling, the gap in r²SCAN+rVV10 of a compound of Pb, Bi or Po can be far wider than the real one, as it is in PbTe and Bi₂Te₃.", "With spin–orbit coupling a gap in r²SCAN+rVV10 is usually too narrow, so it needn't be nearer the real one than the gap without."], "caution": "The crystal's structure or ground state is in some doubt; see the notes after the results.", "values": {"host_band_gap_eV": 2.29, "stable_charges": [1, -1], "transition_levels": [{"charges": "+1/-1", "above_valence_band_eV": 0.74, "below_conduction_band_eV": 1.55}]}, "structure": {"cell": {"a": 9.333, "b": 3.903, "c": 13.11}, "sites": [["Bi", "4c", 0.0166, 0.25, 0.155], ["In", "4c", 0.1571, 0.25, 0.5428], ["S", "4c", 0.1605, 0.25, 0.9776], ["S", "4c", 0.3053, 0.25, 0.7095], ["S", "4c", 0.4965, 0.25, 0.1153]], "relaxed_in": "r²SCAN+rVV10", "starting_structure": "a calculated one from the Alexandria database"}, "ground_state": {"method": "r²SCAN+rVV10", "program": "our DFT code", "energy_above_hull_meV_per_atom": 0, "magnetic_order": "none"}, "notes_on_the_results": {"notes": ["As the Fermi level rises through the gap, the defect's charge goes from +1 to −1. (+1/−1) lies 0.74 eV above the valence-band top and 1.55 eV below the conduction-band bottom. It takes more than one electron at once (negative U), and there the charge 0 lies 0.35 eV higher.", "Counting from the valence-band top, the study from r²SCAN+rVV10's energies, in HSE06's gap of 2.2 eV, has (+1/−1) at 0.51 eV. That puts (+1/−1) 1.67 eV below HSE06's conduction-band bottom.", "At a charge of −1, it has 6 S at 2.51 to 2.72 Å, where In had 6 S at 2.56 to 2.73 Å. At a charge of +1, it has 6 S at 2.42 to 2.76 Å, where In had 6 S at 2.56 to 2.73 Å, and lies 0.5 Å off the site, and 2 S atoms have moved 0.7 to 0.8 Å towards the defect's site.", "The remaining notes are on the crystal's structure and ground state.", "Learned potentials relaxed some other structures of this formula and put them higher, and DFT didn't calculate them, so one may still be lower."]}, "run_times": {"this_property": ["Our DFT code, r²SCAN DFPT permittivity and Born charges with their ground state (20 atoms, 36 k-points, further k-points of its own for the field's response): 36 s on 16 vCPUs (AMD EPYC).", "Our DFT code, RPA@r²SCAN dielectric matrix at one q-point with its ground state (20 atoms, 2 k-points, 1,992 empty bands, 150 eV screening cutoff): 96 s on 16 vCPUs (AMD EPYC).", "Our DFT code, DD-RSH-CAM single point (20 atoms, 24 k-points): 79 s on 32 vCPUs (AMD EPYC).", "Our DFT code, DD-RSH-CAM's screened stand-in single point with band energies (20 atoms, 24 k-points, bands at 3 k-points): 2.1 min on 32 vCPUs (AMD EPYC).", "Our DFT code, r²SCAN single point, 2 runs (20 atoms): 10 s (20 k-points) and 20 s (84 k-points) on 4 vCPUs (AMD EPYC).", "Our DFT code, r²SCAN single point with band energies, 2 runs (20 atoms, 20 k-points): 10 s (bands at 32 k-points) and 13 s (bands at 67 k-points) on 16 vCPUs (AMD EPYC).", "Our DFT code, r²SCAN single point with band energies, 3 runs (20 atoms): from 15 s (20 k-points, bands at 10 k-points) to 16 s (20 k-points, bands at 17 k-points) on 4 vCPUs (AMD EPYC), summing to 46 s.", "Our DFT code, HSE06 single point with band energies (20 atoms, 24 k-points, bands at 3 k-points): 90 s on 32 vCPUs (AMD EPYC).", "Our DFT code, r²SCAN DFPT Γ-point phonons, permittivity and Born charges with their ground state (20 atoms, 36 k-points, further k-points of its own for the field's response): 70 s on 16 vCPUs (AMD EPYC).", "pydefect, finite-size charge corrections, 22 runs: 2 to 3 s each on 4 vCPUs, summing to 52 s.", "Its runs, timed or not, include those on the perfect crystal, and the semilocal search for the defect's structures."]}}